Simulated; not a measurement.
{"material": "I4/mmm Pt₂Si(112) on Pm-3m YPt₃(110)", "family": "joints between two conductors", "design": {"substrate": "YPt3", "film": "Pt2Si", "fit": 1}, "method": "One abrupt interface between two stoichiometric slabs in vacuum, at 0 K, with the film strained to the substrate. Indices are on the axes of each space group's standard setting. Each crystal was relaxed beforehand in r²SCAN+rVV10 in VASP. The learned potential PET-MAD ranked its faces and endings, and with D3 chose the arrangement, and but for magnetic metals and some other magnets set the film's thinning and inner displacements and each slab's far face, which DFT holds as they are. r²SCAN+rVV10 in our DFT code (PAW, 480 eV, dipole correction) relaxed up to 6 Å on each side of the interface, and the same atoms of each slab alone, for up to three pairs of endings. The values are those of the pair with the highest work of separation less the cost of its two cuts, which is the potential's less what the bare slabs gain in DFT.", "check_against_measurements": {"summary": "The works were compared with published values for 30 pairs. The 6 pairs of solid elements, whose values rest on estimated surface energies, were 0.27 J/m² off (root mean square), but the 24 of a metal on a carbide, nitride or boride, mostly measured as liquid drops and then raised by 28% (the median by which the solid metals' calculated surface energies exceed their liquids' measured surface tensions), were 1.3 J/m² too high on average, and their differences hardly beat predicting none (1.15 against 1.26 J/m²). The work functions of 41 faces, nearly all of elements, were 0.31 eV off, and 0.11 eV too low on average. Works between other compounds, and the distance, are unchecked. About a fifth of the library was added after this comparison: most of its magnets, ordered alloys and semimetals, every crystal of over 24 atoms, and those with Pr, Nd or a noble gas.", "properties": {"work of separation": {"bar": "missed, with an error in a change of 1.18 J/m², against a bar of 0.45 and 1.44 for predicting no change", "least_change_taken_as_resolved": "1.45 J/m²"}, "contact potential": {"bar": "missed, with an error in a change of 0.41 eV, against a bar of 0.30 and 0.82 for predicting no change", "least_change_taken_as_resolved": "0.45 eV"}}}, "warnings": ["Nothing tests how far the two crystals would react in time, or whether this interface could be grown. Other faces, endings or oxygen contents can give very different values."], "substrate": {"formula": "YPt3", "space_group": "Pm-3m", "lattice_lengths_A": [4.088, 4.088, 4.088], "face": "(110)", "cells_in_the_ending": 1, "outer_planes_before_relaxing": "Pt₂, YPt at 1.4 Å, Pt₂ at 2.9 Å", "on_the_relaxed_bare_face": "each element's outermost atom lies at a depth of 0.0 Å for Pt and 1.2 Å for Y", "bare_work_function_eV": 4.91}, "film": {"formula": "Pt2Si", "space_group": "I4/mmm", "lattice_lengths_A": [3.938, 3.938, 5.954], "face": "(112)", "cells_in_the_ending": 1, "outer_planes_before_relaxing": "Pt₂Si, Pt₂Si at 2.0 Å", "on_the_relaxed_bare_face": "each element's outermost atom lies at a depth of 0.0 Å for Si and 0.2 Å for Pt", "note": "The lattice lengths are the unstrained crystal's, and the bare levels the strained film's.", "bare_work_function_eV": 5.33}, "fit": "1 cell of Pt₂Si(112) on 1 of YPt₃(110), with [11-1] along [001], in 23.6 Å² and 34 atoms; the film is strained by +3.8% and +0.3% in the plane and −2.0% along its normal", "values": {"work_of_separation_J_per_m2": 4.34, "shortest_distance_across_A": 2.36, "contact_potential_eV": 0.42}, "standard_errors": {}, "definitions": {"work_of_separation_J_per_m2": "The energy to part the interface into two relaxed slabs, with the film still strained.", "shortest_distance_across_A": "The shortest distance between an atom of the substrate and one of the film.", "contact_potential_eV": "The film's work function less the substrate's, on the bare faces that join."}, "search": ["the learned potential PET-MAD, with D3's dispersion, relaxed 30 placings of 3 pairs of endings, and has a work of separation of 4.56 J/m² for this one", "YPt₃ ends, before relaxing and in one cell of its face, in Pt₂, YPt at 1.4 Å, Pt₂ at 2.9 Å", "Pt₂Si ends, before relaxing and in one cell of its face, in Pt₂Si, Pt₂Si at 2.0 Å"], "other_endings": ["in the same DFT with YPt₃ ending in Pt, YPt at 1.4 Å, Pt₂ at 2.9 Å (the cut goes through a plane of Pt₂, and leaves it partly filled, with Pt), which ranks 0.95 J/m² behind: contact potential +1.16 eV and work of separation 3.43 J/m², with a bare work function of 4.18 eV for YPt₃ and Si–Pt nearest across (its joined cell's furthest atom, of Pt, moved 0.37 Å)", "in the same DFT with YPt₃ ending in YPt, Pt₂ at 1.4 Å, YPt at 2.9 Å, which ranks 1.05 J/m² behind: contact potential +2.13 eV and work of separation 3.29 J/m², with a bare work function of 3.20 eV for YPt₃ and Si–Pt nearest across (its joined cell's furthest atom, of Si, moved 0.37 Å)"], "bonding": "shortest distance across 2.36 Å (Si–Pt, the film's atom first); contacts within 1.17 times their covalent radii and 0.7 Å of both atoms' shortest: Si–Pt 8.5 per nm² at 2.36 Å, Pt–Pt 16.9 per nm² at 2.75 Å, Pt–Y 8.5 per nm² at 3.43 Å", "structure": {"cell_A": [[4.088, 0.0, 0.0], [0.0, 5.782, 0.0], [0.0, 0.0, 35.84]], "symbols": "Y Pt Pt Pt Y Pt Pt Pt Y Pt Pt Pt Y Pt Pt Pt Pt Pt Si Pt Pt Si Pt Pt Si Pt Pt Si Pt Pt Si Pt Pt Si", "substrate_atoms": 16, "positions_from_the_learned_potential_A": [[4.08, 0.0, 7.09], [0.0, 2.89, 7.31], [2.04, 1.42, 8.45], [2.04, 4.36, 8.45], [4.09, 2.89, 10.04], [0.0, 0.0, 9.93], [2.04, 4.35, 11.45], [2.04, 1.44, 11.45], [0.0, 0.0, 12.9], [0.0, 2.89, 12.9], [2.05, 1.46, 14.32], [2.05, 4.32, 14.32], [0.0, 2.89, 15.83], [0.0, 5.78, 15.8], [2.04, 4.46, 17.13], [2.05, 1.31, 17.12], [2.05, 1.36, 28.63], [2.05, 4.4, 28.63], [0.01, 5.77, 28.75], [0.01, 4.3, 26.73], [0.01, 1.46, 26.72], [2.05, 2.88, 26.82], [2.05, 1.43, 24.79], [2.05, 4.33, 24.79], [4.09, 5.77, 24.79], [0.0, 4.32, 22.83], [0.0, 1.44, 22.83], [2.05, 2.88, 22.83], [2.04, 1.42, 20.88], [2.04, 4.34, 20.88], [0.0, 5.77, 20.84], [4.09, 4.31, 18.95], [0.0, 1.46, 18.95], [2.04, 2.88, 18.89]], "relaxed_positions_A": [[4.08, 0.0, 7.09], [0.0, 2.89, 7.31], [2.04, 1.42, 8.45], [2.04, 4.36, 8.45], [4.09, 2.89, 10.04], [0.0, 0.0, 9.93], [2.04, 4.35, 11.45], [2.04, 1.44, 11.45], [-0.0, -0.0, 12.87], [-0.0, 2.89, 12.93], [2.04, 1.46, 14.33], [2.04, 4.31, 14.33], [-0.0, 2.89, 15.84], [-0.0, 5.78, 15.72], [2.04, 4.48, 17.13], [2.04, 1.29, 17.13], [2.05, 1.36, 28.64], [2.05, 4.41, 28.64], [0.01, 5.78, 28.76], [0.01, 4.31, 26.74], [0.01, 1.46, 26.73], [2.05, 2.89, 26.83], [2.04, 1.43, 24.8], [2.04, 4.34, 24.8], [4.08, 5.78, 24.8], [0.0, 4.32, 22.83], [0.0, 1.45, 22.83], [2.04, 2.88, 22.83], [2.04, 1.44, 20.89], [2.04, 4.34, 20.89], [0.0, 5.78, 20.84], [4.09, 4.32, 18.96], [0.0, 1.46, 18.96], [2.04, 2.89, 18.87]], "largest_force_eV_per_A": 0.024}, "run_times": ["structure search with the learned potential PET-MAD and D3 (34 atoms): 108 s on 16 vCPUs (AMD EPYC).", "r²SCAN+rVV10 relaxation of a slab in our DFT code, 7 runs (16 to 34 atoms): 17 to 100 s each on 16 vCPUs (AMD EPYC, Intel Xeon).", "r²SCAN+rVV10 single point of a slab in our DFT code, 7 runs (16 to 34 atoms): 11 to 51 s each on 16 vCPUs (AMD EPYC, Intel Xeon)."]}